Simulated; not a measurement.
{"formula": "Sr6Co5O15", "space_group": "C2", "property": "surface energy and band edges", "of": {"face": "(0 0 1)", "terminations": ["2 O, with Sr at 0.24 Å beneath it as cut", "O, with SrCo at 0.41 Å beneath it as cut"]}, "method": {"name": "r²SCAN+U (U = 2.3 eV on Co) on a slab", "program": "dft", "known_error": "Magnets with a gap are untested, and on ten faces of other crystals ionisation energies were on average 0.8 eV too low in r²SCAN and 0.4 eV off in HSE06, and up to 1.7 and 1.1 too low. No slab in those tests had a U."}, "notes": ["The slab was started in the crystal's magnetic order, and no other was tried at the face.", "The band edges are the crystal's own, and leave out the face's states in the gap, which either side may hold.", "The moments are sizes, for each element's outermost atoms, however deep those lie. Each is within a sphere whose radius is about 0.4 of its atom's shortest bond, so a change in that bond at the face changes the value by that alone.", "The cut breaks 16.9 Sr–O (2.46 to 2.70 Å) and 6.3 Co–O (1.83 to 1.93 Å) bonds per nm², for the two new faces together.", "The slab's two sides differ, so its energy and stress are their means, and any pair of numbers is in the order of the terminations.", "The slab is bare and stoichiometric. A learned potential (PET-OMat) chose its cut and starting positions, from which r²SCAN+U relaxed it, with its middle held. A reconstruction may have been missed.", "The remaining notes are on the crystal's structure and ground state.", "In our tests on oxides, the gap in r²SCAN with a U missed measured ones by 0.5 eV on average, and was about as often too wide as too narrow.", "r²SCAN+U can choose the wrong magnetic order, or give one to a crystal that really has none.", "With a U, an order of the d orbitals can distort a crystal far more than it really does."], "caution": "Some of these results are doubtful; see the notes after them.", "structure": {"cell": {"a": 9.965, "b": 9.523, "c": 6.892, "beta": 93.07}, "sites": [["Sr", "2a", 0, 0, 0], ["Sr", "2b", 0, 0.8281, 0.5], ["Sr", "4c", 0.1531, 0.2977, 0.8125], ["Sr", "4c", 0.1815, 0.4617, 0.3575], ["Co", "2a", 0, 0.6371, 0], ["Co", "4c", 0.0984, 0.1423, 0.4008], ["Co", "4c", 0.2036, 0.6414, 0.7998], ["O", "2b", 0, 0.2971, 0.5], ["O", "4c", 0.0408, 0.5372, 0.78], ["O", "4c", 0.077, 0.064, 0.6544], ["O", "4c", 0.0819, 0.7832, 0.8515], ["O", "4c", 0.1231, 0.2301, 0.1557], ["O", "4c", 0.1891, 0.6048, 0.059], ["O", "4c", 0.193, 0.99, 0.2865], ["O", "4c", 0.2218, 0.7085, 0.5404]], "relaxed_in": "r²SCAN+U (U = 2.3 eV on Co)", "starting_structure": "a calculated one from the Materials Project", "slab": {"atoms": 78, "thickness_A": 20.6, "surface_cell": {"a": 6.89, "b": 6.89, "gamma": 92.6}}}, "values": {"mean_surface_energy_J_per_m2": 1.03, "ionisation_energy_eV": [4.87, 4.28], "electron_affinity_eV": [3.67, 3.08], "empty_surface_states_below_conduction_bottom_eV": 0.38, "mean_tensile_surface_stress_averaged_over_directions_N_per_m": 0.9, "outer_atoms_move_out_from_slab_middle_A": [{"O": {"least": -0.14, "greatest": 0.02}}, {"O": -0.26}], "moment_within_spheres_of_topmost_atoms_μB": [{"Co": 2.02}, {"Co": 1.73}], "their_moment_within_spheres_in_the_crystal_μB": [{"Co": 0.96}, {"Co": 1.04}]}, "ground_state": {"method": "r²SCAN+U", "program": "dft", "energy_above_hull_meV_per_atom": 0, "magnetic_order": "ferrimagnetic", "kind_of_order_is_decided_in_this_method": false}, "notes_on_the_results": {"notes": ["Relaxing moves O atoms by up to 1.3 Å, so the values are of a face that has rearranged, and may no longer end as it was cut.", "A calculation of the band edges in HSE06 failed.", "In the slab's middle, the orbitals that have a U started from the crystal's own filling. Near its faces they went on from a thinner slab's, which had started from that too. The free atoms were slightly shaken. Some or all of the outer Co ions ended in another filling than the crystal's. The outer ions' other fillings weren't searched, and one may lie lower.", "Another cut of this face, which the learned potential puts about as low or lower, wasn't calculated to the end or failed a check.", "The remaining notes are on the crystal's structure and ground state.", "The crystal's relaxation began in space group R32 with 26 atoms in the primitive cell, and didn't keep that symmetry.", "The magnetic order is undecided, since the lowest states are too close to rank with confidence."]}, "run_times": {"this_property": ["The learned potential PET-OMat, first guess at the structure, which DFT may not use (26 atoms): 10 s on 4 vCPUs (Intel Xeon).", "The learned potential PET-OMat, screening and relaxations of candidate slabs, 4 runs: from 75 s (at most 96 atoms, 1 face) to 5.8 min (at most 200 atoms, 5 faces) on 16 vCPUs, summing to 13 min.", "r²SCAN+U relaxation in a fixed cell, 7 runs (spin-polarised): from 52 s (26 atoms, 36 k-points, 6 steps) to 8.0 min (78 atoms, 6 k-points, cell with vacuum, 10 steps) on 16 vCPUs (AMD EPYC), summing to 30 min.", "r²SCAN+U single point, 13 runs (spin-polarised): from 16 s (26 atoms, 36 k-points) to 5.5 min (78 atoms, 9 k-points, cell with vacuum) on 16 vCPUs (AMD EPYC), summing to 28 min.", "r²SCAN+U single point with band energies (78 atoms, 25 k-points, bands at 20 k-points, spin-polarised, cell with vacuum): 7.1 min on 16 vCPUs (AMD EPYC).", "r²SCAN+U single point with band energies (26 atoms, 3×3×3 k-mesh, bands at 1 k-point, spin-polarised): 42 s on 4 vCPUs (AMD EPYC).", "HSE06 single point with band energies (26 atoms, 3×3×3 k-mesh, bands at 3 k-points, spin-polarised): 20 min on 16 vCPUs (AMD EPYC).", "HSE06 single point, with its SCF unconverged, 2 runs (52 atoms, 9 k-points, spin-polarised, cell with vacuum): 8.2 to 21 min each on 16 vCPUs (AMD EPYC).", "r²SCAN+U single point, with its SCF unconverged (78 atoms, 9 k-points, spin-polarised, cell with vacuum): 30 min on 16 vCPUs (AMD EPYC).", "r²SCAN+U single point, unfinished (78 atoms, 9 k-points, spin-polarised, cell with vacuum): 7.5 h on 32 vCPUs (AMD EPYC).", "Together these used 282 vCPU-hours.", "These runs were for 5 cuts of its faces together."]}}